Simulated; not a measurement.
{"formula": "ZrFe10B3", "space_group": "Fm-3m", "property": "relaxed structure and formation energy", "method": {"name": "r²SCAN", "program": "dft", "known_error": "On magnetic metals in our tests, it missed measured formation enthalpies by 0.08 eV per atom and volumes by 2% on average."}, "notes": ["A learned potential took the relaxation's first steps, and DFT finished it. No distortion of lower symmetry was looked for, except any that an order of spins or orbitals brings, so the crystal may be unstable against one.", "The hull is built from a list of measured and predicted phases of these elements, in the same method. Most of those were relaxed by a learned potential and then loosely by DFT, which in a few left the potential's cell as it was.", "In our tests the cohesive energies of 22 transition metals missed by 0.4 eV per atom on average, and a compound carries its elements' errors in proportion.", "The states at the Fermi level are averaged over about 0.1 eV.", "A label such as Fe1 counts that element's sites, in the structure's order.", "The formation energy is relative to ω-Zr (lower in r²SCAN than its usual form), ferromagnetic bcc Fe and α-rhombohedral B.", "Our list of phases has no other structure of this formula, so none was compared.", "r²SCAN puts the magnetic metals Cr, Fe and Co too low in energy beside many of their compounds, so one that has been made can seem unstable, most of all where that element is among its competing phases. In our tests, the formation energies of CoSb, Co₂P, Zr₂Co, HfCo₂, FeGe, FeSi and Cr₃Si lay about 0.1 to 0.2 eV per atom above measured ones, but those of Pt's alloys with Cr or Fe (CrPt₃, FePt, FePt₃ and Fe₃Pt) lay about as far below.", "r²SCAN can give a metal moments that are too large, or that the real one lacks, and can choose the wrong order."], "values": {"formation_energy_eV_per_atom": -0.126, "energy_above_hull_meV_per_atom": 154, "cohesive_energy_eV_per_atom": 5.19, "band_gap_eV": 0.0, "states_at_fermi_level_per_eV_per_atom": 0.66, "unenhanced_sommerfeld_coefficient_mJ_per_K2_per_mol_of_atoms": 1.57, "density_g_per_cm3": 7.19, "volume_Å3_per_atom": 11.25, "magnetic_order": "ferromagnetic", "kind_of_order_is_decided_in_this_method": true, "net_moment_μB_per_formula_unit": 23.22, "dimensions_of_bonding": 3, "is_polar": false, "nearest_neighbours_Å": {"Fe–B": 2.13, "Zr–Fe": 2.57}, "neighbours": {"Zr": "16 Fe (4 at 2.57 and 12 at 2.97 Å)", "Fe1": "3 B at 2.13 Å, 9 Fe (3 at 2.43 and 6 at 2.72 Å) and 1 Zr at 2.57 Å", "Fe2": "2 B at 2.14 Å (152° apart), 9 Fe (1 at 2.46, 4 at 2.59 and 4 at 2.72 Å) and 2 Zr at 2.97 Å", "B": "8 Fe (4 at 2.13 and 4 at 2.14 Å) [BFe₈ square antiprism]"}, "lowest_mixture_of_other_formulas": [{"formula": "Fe", "share_of_atoms": 0.571}, {"formula": "Fe2B", "space_group": "I4/mcm", "share_of_atoms": 0.214, "formation_energy_eV_per_atom": -0.243, "structure_is_from": "the Materials Project"}, {"formula": "ZrB2", "space_group": "P6/mmm", "share_of_atoms": 0.214, "formation_energy_eV_per_atom": -1.063, "structure_is_from": "the Materials Project"}], "energy_above_that_mixture_meV_per_atom": 154}, "structure": {"cell": {"a": 10.8}, "sites": [["Zr", "8c", 0.25, 0.25, 0.25], ["Fe", "32f", 0.3875, 0.3875, 0.3875], ["Fe", "48h", 0, 0.1696, 0.1696], ["B", "24e", 0.2714, 0, 0]], "relaxed_in": "r²SCAN", "before_relaxation": {"source": "a calculated one from the Alexandria database", "space_group": "Fm-3m", "cell": {"a": 10.722}, "sites": [["Zr", "8c", 0.25, 0.25, 0.25], ["Fe", "32f", 0.3865, 0.3865, 0.3865], ["Fe", "48h", 0, 0.1678, 0.1678], ["B", "24e", 0.2732, 0, 0]]}}, "run_times": {"relaxation_and_ground_state": ["The learned potential PET-OMat, first guess at the structure, which DFT may not use (28 atoms): 11 s on 4 vCPUs (AMD EPYC).", "r²SCAN single point, 2 runs (28 atoms): 9 s (5×5×5 k-mesh, light settings) and 29 s (3×3×3 k-mesh, spin-polarised) on 4 vCPUs (AMD EPYC).", "r²SCAN single point, 17 runs (spin-polarised): from 12 s to 2.7 min (both of those: 28 atoms, 5×5×5 k-mesh, light settings) on 16 vCPUs, summing to 18 min.", "r²SCAN single point (28 atoms, 5×5×5 k-mesh, spin-polarised, light settings): 11 min on 32 vCPUs (Intel Xeon).", "r²SCAN relaxation, 2 runs (28 atoms, 5×5×5 k-mesh, spin-polarised): 3.5 min (9 steps) and 3.9 min (11 steps) on 16 vCPUs (AMD EPYC).", "r²SCAN single point, with its SCF unconverged (28 atoms, 5×5×5 k-mesh, spin-polarised, light settings): 12 min on 16 vCPUs (AMD EPYC).", "r²SCAN single point with band energies (28 atoms, 7×7×7 k-mesh, bands at 47 k-points, spin-polarised): 51 s on 16 vCPUs (AMD EPYC).", "Together these used 16 vCPU-hours."]}}